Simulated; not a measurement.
{"what": "The least recoil energy that knocks OSiF₃ off a surface, as in sputtering and in the ion step of plasma atomic layer etching", "surface": "α-cristobalite SiO₂(101) with 4.9 F per nm², then modified (O replaced by 2 F: 6 in the cell, or 3.7 per nm²)", "kick": "It's given to the group OSiF₃, led by its O, along the outward normal. All its atoms get the same velocity, whereas a real collision usually hits one. Of a recoil of the O alone, only 16% would be the motion of the group as a whole, so its threshold could be quite different.", "series": "Other records change the material, its ending, the modifier, its coverage, the kicked atoms or the angle.", "method": "Born–Oppenheimer molecular dynamics in plane-wave PAW DFT, with r²SCAN in VASP, a cutoff of 400 eV and no dipole correction. It has Γ alone, Gaussian smearing of 0.08 eV, whose free energy it follows, and the PAW files F, H, O and Si.", "search": "The kicked atoms are given one common velocity, and the rest start still, at 0 K. Velocity Verlet moves them on VASP's forces, with no thermostat and a time step that keeps each move under about 0.1 Å. As bonds stretch, the electrons are solved again from spin-polarised starts, and a lower state is taken. A trial near the threshold then goes back to about where that state became the lower. The energy that it still gains is added to the outward motion of the kicked atoms and their ligands. A trial ends once the leading atom has turned back, or has come clear, with whatever it carries, by 2.5 Å more than the covalent radii's sum and at least 4 Å, or by 0.8 Å less once it's over the whole slab and pulled by under 0.2 eV/Å. One that does neither in 1.6 ps or 700 steps, or that nears the slab's next image, counts as not leaving. One that is clear counts as leaving if it has energy to spare. That is its kinetic energy along the normal, less the binding that remains and the numerical drift of the total energy, of which a hot molecule, or one with atoms that weren't kicked, is charged only its rise's share. The binding comes from the slab and the fragment calculated apart, each neutral and as it stands. Kicks are tried until one that takes it off and one that doesn't lie within 6%. That assumes that a stronger kick never does less, which can fail where the atom runs into others or can take them with it. Where that seemed likely, a weaker kick was tried too.", "limits": "This is one site and one direction, and counts only the first flight. What leaves is taken to be neutral, and the electrons stay in their lowest state that was found. Their total spin is free to change, which a real flight may be too quick for, and would then cost more. There are no vibrations, which would spread the threshold, and no spin–orbit coupling, which would lower it for a heavy open-shell atom. It isn't the ion energy at which sputtering begins, since an ion passes on only part of its energy, and that has to be turned outwards.", "check_against_measurements": "Three thresholds in r²SCAN were checked against electron-beam damage. A threshold's largest part is the energy to free an atom, which was checked by 24 elements' cohesive energies, without zero-point or spin–orbit terms. In r²SCAN those are a mean of 0.36 eV (6%) off, and the differences between elements 0.51 eV (25%), of which 94% have the right sign. The three thresholds meet the marks that were set beforehand, and those differences miss theirs, of 20%. Neither check has a surface of this sort, so it's unchecked.", "slab": "F₂₀H₈O₅₀Si₃₂, over 163 Å². The slab was cut from the bulk crystal, with two sheets of tetrahedra. Its lowest layers are held at the bulk's places, and their cut bonds are capped with H. Its top was annealed with the learned potential PET-MAD-S 1.6, and r²SCAN+rVV10 then chose among several forms. The modified layer is the lowest, in r²SCAN+rVV10 in our DFT code, of those that learned potentials proposed after 12,755 trial structures. A plasma leaves a layer that is less ordered, and often thicker. Its lattice is r²SCAN+rVV10's, from our DFT code. Its free atoms were relaxed in r²SCAN in VASP, to a largest force of 0.04 eV/Å.", "threshold_in_r²SCAN": {"eV": 12.9, "between_eV": [12.43, 13.1], "found": "where the spare energy vanishes, by interpolation", "the_O_leaves_just_above_it_as": "OSiF₃", "ratio_to_the_frozen_removal_energy": 2.0}, "the_kicked_atoms": {"about": "In r²SCAN, before the kick. Bonds are judged by distance, up to 1.25 times the covalent radii's sum, but none is counted between a compound's cations, and only one for an H on a non-metal. Bader's charges scatter by about 0.1 e between like atoms.", "kicked_mass_Da": 101.1, "depth_of_the_O_under_the_highest_atom_Å": 2.54, "bonds_to_the_rest_Å": {"O–Si": [1.6]}, "bonds_within_the_group_Å": {"O–Si": [1.6], "Si–F": [1.57, 1.57, 1.57]}, "Bader_charges_e": {"the_kicked_O": -1.61, "the_whole_group": -0.8, "mean_of_the_atoms_that_hold_it": {"Si": 3.25}}, "the_slab's_gap_on_these_k_points_eV": 7.14}, "frozen_removal_energy": {"about": "The energy to take the kicked atoms far away with every atom frozen, theirs and the slab's, as single points on the r²SCAN structure. The slab and the free atoms are each neutral, and each the lowest that a few starting spins led to. The other methods start from r²SCAN's electronic states, and only rVV10 has long-range dispersion. Nothing relaxes, so it's more than a desorption energy.", "eV": {"r²SCAN": 6.45, "r²SCAN+rVV10": 6.71, "PBEsol": 6.48, "RPBE": 5.62, "HSE06": 6.23}, "the_methods": "agree that it costs energy", "spread_eV": 1.09, "spread_%_of_r²SCAN's": 17.0, "moments_in_r²SCAN_μB": {"free OSiF₃": 1, "the slab that is left": 1.0}}, "trials_in_r²SCAN": [{"kick_eV": 9.327, "outcome": "the O turned back", "after_fs": 169, "steps_calculated": 61, "highest_rise_of_the_group's_centre_Å": 1.97, "drift_of_the_total_energy_%_of_the_kick": 2.4}, {"kick_eV": 11.66, "outcome": "OSiF₃ comes clear, but would fall back", "after_fs": 224, "steps_calculated": 87, "highest_rise_of_the_group's_centre_Å": 3.66, "kinetic_energy_along_the_normal_eV": 0.35, "binding_that_remains_eV": 1.16, "spare_eV": -0.79, "gained_by_changes_of_spin_state_eV": 0.01, "drift_of_the_total_energy_%_of_the_kick": -0.4}, {"kick_eV": 12.43, "outcome": "OSiF₃ comes clear, but would fall back", "after_fs": 165, "steps_calculated": 66, "highest_rise_of_the_group's_centre_Å": 3.6, "kinetic_energy_along_the_normal_eV": 0.94, "binding_that_remains_eV": 1.81, "spare_eV": -0.89, "gained_by_changes_of_spin_state_eV": 0.01, "drift_of_the_total_energy_%_of_the_kick": 0.4}, {"kick_eV": 13.1, "outcome": "OSiF₃ leaves", "after_fs": 145, "steps_calculated": 61, "highest_rise_of_the_group's_centre_Å": 3.69, "kinetic_energy_along_the_normal_eV": 1.56, "binding_that_remains_eV": 1.09, "spare_eV": 0.44, "gained_by_changes_of_spin_state_eV": 0.02, "drift_of_the_total_energy_%_of_the_kick": 0.3}, {"kick_eV": 13.81, "outcome": "OSiF₃ leaves", "after_fs": 131, "steps_calculated": 59, "highest_rise_of_the_group's_centre_Å": 3.77, "kinetic_energy_along_the_normal_eV": 2.37, "binding_that_remains_eV": 0.24, "spare_eV": 1.98, "gained_by_changes_of_spin_state_eV": 0.05, "drift_of_the_total_energy_%_of_the_kick": 1.6}, {"kick_eV": 14.57, "outcome": "OSiF₃ leaves", "after_fs": 100, "steps_calculated": 49, "highest_rise_of_the_group's_centre_Å": 3.35, "kinetic_energy_along_the_normal_eV": 3.26, "binding_that_remains_eV": 0.21, "spare_eV": 2.89, "gained_by_changes_of_spin_state_eV": 0.01, "drift_of_the_total_energy_%_of_the_kick": 1.5}], "the_slowest_flight_that_left": {"about": "In r²SCAN, after the kick of 13.1 eV. The rise, the kinetic energy and the pull are along the normal, for the centre of mass of the kicked atoms with any ligands that hung on them, less any that have broken away. Their moment is that within the PAW spheres, which hold only part of it.", "columns": ["fs", "rise_Å", "kinetic_energy_eV", "the_cell's_potential_energy_eV", "pull_back_eV_per_Å", "moment_μB"], "rows": [[11.96, 0.58, 10.96, 1.66, 5.33, 0.0], [22.94, 1.05, 8.33, 3.59, 5.77, 0.0], [37.41, 1.57, 5.3, 6.51, 5.82, 0.0], [53.76, 2.02, 2.88, 8.49, 4.56, 0.0], [80.18, 2.54, 1.71, 8.05, 0.4, 0.49], [106.7, 3.01, 1.65, 8.55, 0.07, 0.57], [134.38, 3.5, 1.59, 9.37, 0.13, 0.52]], "hardest_pull_eV_per_Å": 5.88, "at_a_rise_of_Å": 1.27, "as_OSiF₃_comes_clear": {"angle_from_the_normal_deg": 23, "kinetic_energy_of_its_sideways_motion_eV": 0.27, "kinetic_energy_of_its_rotation_and_vibration_eV": 0.23, "kinetic_energy_of_the_slab_eV": 2.69, "largest_move_of_an_atom_of_the_slab_Å": 2.28}}, "tests_of_the_method": {"The frozen removal energy in r²SCAN on a shifted 2×2 mesh": {"eV": 6.46, "difference_eV": 0.01, "difference_%": 0.1}, "The whole search in PBEsol, on the slab relaxed in it at the same lattice": {"eV": 12.42, "difference_eV": -0.46, "difference_%": -3.6, "between_eV": [11.83, 12.48]}, "The whole search in RPBE, on the slab relaxed in it at the same lattice": {"eV": 10.63, "difference_eV": -2.24, "difference_%": -17.4, "between_eV": [10.47, 11.05]}}, "structure": {"about": "In Å, with atoms counted from 0.", "cell": [[12.857, 0.0, 0.0], [-2.052, 12.692, 0.0], [0.0, 0.0, 23.0]], "symbols": ["O", "O", "O", "O", "Si", "Si", "Si", "Si", "O", "O", "O", "O", "Si", "Si", "Si", "Si", "O", "O", "O", "O", "O", "O", "O", "O", "Si", "Si", "Si", "Si", "O", "O", "O", "O", "H", "H", "H", "H", "H", "H", "H", "H", "Si", "O", "O", "O", "O", "Si", "Si", "O", "O", "Si", "Si", "F", "F", "O", "F", "Si", "O", "O", "O", "O", "Si", "Si", "O", "O", "Si", "Si", "F", "F", "O", "Si", "O", "O", "O", "O", "Si", "Si", "O", "O", "Si", "Si", "O", "F", "F", "O", "Si", "O", "O", "O", "O", "Si", "Si", "O", "O", "Si", "Si", "F", "F", "O", "F", "O", "F", "F", "F", "F", "F", "F", "F", "F", "F", "F"], "positions": [[7.535, 10.621, 3.332], [5.86, 1.102, 3.332], [11.262, 7.448, 3.332], [2.133, 4.275, 3.332], [8.264, 12.061, 3.355], [6.589, 2.542, 3.355], [-0.866, 8.888, 3.355], [2.862, 5.715, 3.355], [9.266, 0.518, 3.774], [5.539, 3.691, 3.774], [10.942, 10.037, 3.774], [1.812, 6.864, 3.774], [3.929, 9.813, 3.843], [2.254, 0.294, 3.843], [7.656, 6.64, 3.843], [11.383, 3.467, 3.843], [5.402, 9.162, 3.898], [1.675, 12.335, 3.898], [9.129, 5.989, 3.898], [0.0, 2.816, 3.898], [4.058, 11.358, 4.29], [2.383, 1.84, 4.29], [7.785, 8.186, 4.29], [11.512, 5.013, 4.29], [6.907, 9.536, 4.345], [5.232, 0.017, 4.345], [10.634, 6.363, 4.345], [1.505, 3.19, 4.345], [9.48, 12.096, 4.414], [7.806, 2.577, 4.414], [0.351, 8.923, 4.414], [4.078, 5.75, 4.414], [8.755, 12.333, 2.0], [7.08, 2.814, 2.0], [-0.375, 9.16, 2.0], [3.353, 5.987, 2.0], [3.405, 9.703, 2.474], [1.73, 0.184, 2.474], [7.132, 6.53, 2.474], [10.859, 3.357, 2.474], [9.105, 1.718, 4.85], [2.956, 9.018, 4.865], [6.927, 10.14, 5.841], [8.92, 1.133, 6.343], [5.814, 8.558, 7.647], [6.329, 10.039, 7.325], [9.425, 1.349, 7.863], [10.855, 0.633, 8.092], [2.06, 9.185, 8.335], [5.069, 7.385, 8.451], [4.816, 13.265, 9.5], [4.968, 7.786, 9.97], [4.722, 11.845, 10.174], [7.416, 10.564, 8.374], [5.078, 11.018, 7.403], [7.43, -7.798, 4.846], [1.278, -0.503, 4.864], [5.235, 0.591, 5.858], [7.257, -8.366, 6.346], [3.914, -1.024, 7.506], [4.585, 0.431, 7.323], [7.853, -8.208, 7.832], [9.321, -8.854, 7.96], [0.443, -0.238, 8.162], [3.263, -2.149, 8.46], [2.205, 3.838, 10.048], [3.315, -1.63, 9.948], [2.965, 2.5, 10.355], [5.69, 0.751, 8.435], [-0.027, -1.457, 4.85], [-6.175, 5.849, 4.865], [-2.176, 7.0, 5.838], [-0.231, -2.05, 6.337], [-3.545, 5.415, 7.405], [-2.906, 6.881, 7.262], [0.288, -1.815, 7.849], [1.741, -2.477, 8.045], [-6.957, 6.019, 8.3], [-4.077, 4.236, 8.355], [-4.314, 10.283, 9.477], [-0.781, -2.484, 8.858], [-3.998, 4.744, 9.848], [-4.642, 8.923, 10.19], [-1.932, 7.245, 8.482], [3.701, -4.624, 4.845], [-2.452, 2.675, 4.862], [1.529, 3.779, 5.861], [3.507, -5.187, 6.345], [-0.002, 2.22, 7.332], [0.748, 3.647, 7.265], [4.14, -5.024, 7.814], [5.654, -5.554, 7.839], [-3.182, 2.919, 8.177], [-0.469, 1.066, 8.352], [-1.475, 7.097, 10.012], [-0.287, 1.609, 9.824], [-0.868, 5.673, 10.255], [1.715, 3.86, 8.523], [4.65, 14.354, 10.624], [6.271, 13.425, 8.851], [-0.371, 4.77, 7.295], [-4.097, 7.933, 7.288], [3.425, 1.502, 7.448], [6.898, -9.023, 8.783], [1.222, 6.752, 8.77], [3.143, 5.073, 10.318], [1.014, 3.934, 11.063], [-4.36, 11.435, 10.548], [-0.431, 8.222, 10.348], [-2.677, 7.266, 11.004]], "held_atoms": [0, 1, 2, 3, 4, 5, 6, 7, 8, 9, 10, 11, 12, 13, 14, 15, 16, 17, 18, 19, 20, 21, 22, 23, 24, 25, 26, 27, 28, 29, 30, 31, 32, 33, 34, 35, 36, 37, 38, 39], "kicked_atoms": [97, 65, 67, 105, 106], "direction_of_the_kick": [0, 0, 1], "moves_of_over_0.2_Å_by_the_end_of_the_trial_at_13.1_eV": {"O 47": [0.11, 0.19, 0.05], "O 48": [0.16, 0.17, -0.17], "O 63": [0.09, -0.15, 0.34], "Si 65": [-0.88, -0.21, 3.52], "F 67": [-0.96, 0.11, 4.27], "O 72": [0.01, 0.2, 0.08], "O 83": [0.04, -0.23, 0.03], "O 86": [-0.39, -0.25, 0.07], "O 88": [0.35, -0.09, 0.88], "Si 89": [0.64, -0.48, 0.26], "Si 93": [-0.01, -0.28, 0.53], "F 95": [-0.36, -0.86, 0.62], "F 96": [0.0, 0.06, 0.28], "O 97": [-0.27, -0.44, 3.48], "F 100": [2.0, -0.24, 1.07], "F 103": [-0.2, 0.18, 0.01], "F 104": [0.13, 0.35, 0.24], "F 105": [-1.03, -0.19, 3.9], "F 106": [-1.05, -0.12, 3.35]}}, "run_times": ["r²SCAN relaxation in VASP (110 atoms): 705 s on 32 vCPUs (AMD EPYC).", "single point in VASP (r²SCAN), 9 runs (105 to 110 atoms): 58 to 590 s each on 32 vCPUs (AMD EPYC, Intel Xeon).", "single points of a free atom or molecule in VASP, in several spin states (r²SCAN), 6 runs (5 atoms): 60 to 108 s each on 16 vCPUs (AMD EPYC, Intel Xeon).", "a leg of a r²SCAN trajectory in VASP, 14 runs (110 atoms): 935 to 4,777 s each on 32 vCPUs (AMD EPYC, Intel Xeon).", "PBEsol relaxation in VASP (110 atoms): 208 s on 32 vCPUs (Intel Xeon).", "a leg of a PBEsol trajectory in VASP, 3 runs (110 atoms): 2,232 to 3,198 s each on 32 vCPUs (AMD EPYC, Intel Xeon).", "single point in VASP (PBEsol), 3 runs (105 atoms): 82 to 176 s each on 32 vCPUs (AMD EPYC, Intel Xeon).", "single points of a free atom or molecule in VASP, in several spin states (PBEsol), 3 runs (5 atoms): 36 to 47 s each on 16 vCPUs (AMD EPYC, Intel Xeon).", "RPBE relaxation in VASP (110 atoms): 498 s on 32 vCPUs (Intel Xeon).", "a leg of a RPBE trajectory in VASP, 3 runs (110 atoms): 1,968 to 2,504 s each on 32 vCPUs (AMD EPYC).", "single point in VASP (RPBE), 3 runs (105 atoms): 105 to 152 s each on 32 vCPUs (AMD EPYC, Intel Xeon).", "single points of a free atom or molecule in VASP, in several spin states (RPBE), 3 runs (5 atoms): 32 to 87 s each on 16 vCPUs (AMD EPYC).", "single points in VASP (r²SCAN, r²SCAN+rVV10, PBEsol, RPBE), 2 runs (105 to 110 atoms): 125 to 203 s each on 32 vCPUs (AMD EPYC).", "single points of a free atom or molecule in VASP, in several spin states (r²SCAN, r²SCAN+rVV10, PBEsol, RPBE) (5 atoms): 98 s on 16 vCPUs (AMD EPYC).", "r²SCAN single point in VASP, with Bader's charges by critic2 (110 atoms): 144 s on 32 vCPUs (Intel Xeon).", "single points in VASP (r²SCAN, HSE06), 2 runs (105 to 110 atoms): 477 to 880 s each on 32 vCPUs (AMD EPYC, Intel Xeon).", "single points of a free atom or molecule in VASP, in several spin states (r²SCAN, HSE06) (5 atoms): 84 s on 16 vCPUs (Intel Xeon)."]}